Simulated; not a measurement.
{"formula": "Sr2IrPtAl4", "space_group": "Amm2", "property": "plasma frequency and Fermi velocity", "method": {"name": "r²SCAN", "program": "The DFT code and BoltzTraP2 26.3.1", "known_error": "In our tests on 28 metals, its plasma frequencies missed the measured ones by 13% in the median and were mostly too high, most of all in the magnets Fe and FeSn, at 1.7 and 2.6 times the measured."}, "notes": ["BoltzTraP2 interpolated the bands from 3640 irreducible k-points. The sums over the Fermi surface are at 300 K, without spin–orbit coupling. The plasma frequency is Drude's, unscreened. All electrons are taken to have one mean free path λ, which isn't calculated. Correlations that make electrons heavier are left out."], "values": {"plasma_frequency_eV": 3.99, "rms_fermi_velocity_1e5_m_per_s": 5.38, "resistivity_times_mean_free_path_1e-16_ohm_m2": 17.7, "lowest_plasma_frequency_eV": 2.72, "highest_plasma_frequency_eV": 4.73, "resistivity_times_mean_free_path_along_best_axis_1e-16_ohm_m2": 13.1, "resistivity_times_mean_free_path_along_worst_axis_1e-16_ohm_m2": 29.8}, "structure": {"cell": {"a": 7.336, "b": 4.227, "c": 11.506}, "sites": [["Sr", "2a", 0, 0, 0], ["Sr", "2b", 0.5, 0, 0.0972], ["Ir", "2a", 0, 0, 0.267], ["Pt", "2b", 0.5, 0, 0.829], ["Al", "4c", 0.1849, 0, 0.7323], ["Al", "4c", 0.3088, 0, 0.364]], "relaxed_in": "r²SCAN", "starting_structure": "a calculated one from the Open Quantum Materials Database"}, "ground_state": {"method": "r²SCAN", "program": "dft", "energy_above_hull_meV_per_atom": 0, "magnetic_order": "none"}, "notes_on_the_results": {"notes": ["The plasma frequency is 4.73 eV along b, 4.23 along a and 2.72 along c, with a root mean square of 3.99. On their own k-mesh, these sums have 0.47 states per eV and atom at the Fermi level.", "The resistivity times λ is 13.1 × 10⁻¹⁶ Ω m² along b, 16.8 along a and 29.8 along c, with a harmonic mean of 17.7."]}, "run_times": {"this_property": ["r²SCAN single point with band energies (8 atoms, 240 k-points, bands at 83 k-points): 23 s on 4 vCPUs (AMD EPYC).", "r²SCAN single point with band energies, 9 runs (8 atoms, 240 k-points): from 17 s (bands at 228 k-points) to 58 s (bands at 1,820 k-points) on 16 vCPUs (AMD EPYC), summing to 4.3 min.", "BoltzTraP2, band interpolation and Boltzmann transport, 4 runs (8 atoms, 5 bands): from 4 s (83 irreducible k-points) to 13 s (1,400 irreducible k-points) on 4 vCPUs (Intel Xeon), summing to 27 s.", "BoltzTraP2, band interpolation and Boltzmann transport (8 atoms, 5 bands, 3,640 irreducible k-points): 48 s on 32 vCPUs (AMD EPYC).", "Together these used 98 vCPU-minutes."]}}